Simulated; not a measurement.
{"formula": "CaRuO3", "space_group": "R-3", "property": "magnetic ordering temperature, exchange couplings and magnons", "method": {"name": "r²SCAN linear response, with a classical Monte Carlo", "program": "The DFT code and UppASD 6.0.2"}, "notes": ["These values belong to the calculated collinear order, which may well not be the real one, and another order would have others.", "The spins are turned slightly, with all the electrons free to relax, and the energy is mapped on E = −Σ J e·e over pairs of unit vectors, so a positive J favours parallel spins.", "The magnons are from linear spin-wave theory without anisotropy.", "The Curie–Weiss temperature is much rougher than an ordering temperature, and can have the wrong sign where couplings compete.", "A coupling's neighbours are the number of such pairs that an atom of its first site has, on average.", "With the same couplings, quantum spins S would have mean-field and Curie–Weiss temperatures (S + 1)/S times as large as these classical ones.", "The remaining notes are on the crystal's structure and ground state.", "r²SCAN can choose the wrong magnetic order, or give one to a crystal that really has none."], "caution": "Some of these results are doubtful; see the notes after them.", "structure": {"cell": {"a": 5.417, "c": 14.753}, "sites": [["Ca", "6c", 0, 0, 0.1364], ["Ru", "6c", 0, 0, 0.3383], ["O", "18f", 0.013, 0.3907, 0.9262]], "relaxed_in": "r²SCAN", "starting_structure": "a calculated one from the Open Quantum Materials Database"}, "values": {"neel_temperature_K": 231, "mean_field_temperature_K": 525, "curie_weiss_temperature_K": -513, "model_keeps_the_order": true, "magnon_bandwidth_meV": 162, "fastest_magnon_speed_km_per_s": 57, "slowest_magnon_speed_km_per_s": 7.0, "mean_spins_with_what_they_induce_μB": {"Ru": 1.69}, "chief_couplings": [{"pair": "Ru–Ru", "distance_Å": 3.13, "neighbours": 3, "spins": "opposed", "J_meV": -43.3}, {"pair": "Ru–Ru", "distance_Å": 5.42, "neighbours": 6, "spins": "parallel", "J_meV": 0.42}, {"pair": "Ru–Ru", "distance_Å": 5.83, "neighbours": 6, "spins": "parallel", "J_meV": -0.14}, {"pair": "Ru–Ru", "distance_Å": 6.26, "neighbours": 3, "spins": "opposed", "J_meV": -0.9}]}, "measured": ["Measured on CaRuO3 (Pnma): Curie-Weiss temperature -168.5 K (from a modified Curie–Weiss fit, on a polycrystal).", "Measured on CaRuO3 (perovskite, Pnma): Curie-Weiss temperature -138 K.", "Measured on CaRuO3 (perovskite, Pnma): Curie-Weiss temperature -125 K (magnetic susceptibility).", "Measured on CaRuO3 (post-perovskite, Cmcm): Néel temperature 270 K."], "ground_state": {"method": "r²SCAN", "program": "dft", "energy_above_hull_meV_per_atom": 89, "magnetic_order": "antiferromagnetic", "kind_of_order_is_decided_in_this_method": false}, "notes_on_the_results": {"notes": ["In this calculation it is an insulator.", "All of one atom's couplings add up to: Ru +136 meV. In such a sum each counts as positive where it favours this order. The model fades them out between 7 and 14 Å, and each sum is of the faded ones, though the chief couplings are given whole. In the model, parallel spins lie 134 meV per spin above this order, with the structure held.", "In the model this order is stable against every small turn, so no spiral, canting or other order lies lower.", "In one direction its order has next to no stiffness, since its layers or chains are hardly coupled or since couplings cancel, and a lone layer or chain of such spins never quite orders. So the Monte Carlo's figure is only an estimate: the temperature at which the order spreads across the finite sample that was simulated, or across one of its layers. Whether and where the real crystal orders would depend on its anisotropy and on quantum fluctuations, which are left out.", "The response is on a k-mesh of 216 points, with a smearing of 0.05 eV.", "Moments on 4d and 5d elements, here Ru, often shrink when they're turned far, which this model leaves out.", "The remaining notes are on the crystal's structure and ground state.", "The crystal lies 89 meV per atom above another structure of this formula, a measured one (COD 1533864) in space group Pnma.", "The magnetic order is undecided, since the states that were compared may fill their orbitals differently.", "Without a U, the gap in r²SCAN of a compound with moments on an open d shell can be several times too narrow.", "The ground state leaves out spin–orbit coupling, which is strong on Ru, and can change or remove the moments, and with them the order and any gap."]}, "run_times": {"this_property": ["r²SCAN single point (10 atoms, 5×5×5 k-mesh, spin-polarised, light settings): 11 s on 4 vCPUs (AMD EPYC).", "r²SCAN single point with exchange couplings (10 atoms, 6×6×6 k-mesh, spin-polarised): 4.0 min on 4 vCPUs (Intel Xeon).", "UppASD, classical Heisenberg Monte Carlo temperature scan with the model's ground state and spin waves (2 spins and 176 couplings per cell, supercells of some thousands of spins): 4.1 min on 2 vCPUs (AMD EPYC).", "Together these used 25 vCPU-minutes."]}}